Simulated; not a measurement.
{"formula": "CsK2PdF5", "space_group": "P4/mbm", "property": "Seebeck coefficient against doping and temperature", "of": {"carriers": "holes"}, "method": {"name": "Boltzmann equation at a constant relaxation time, on r²SCAN's bands with spin–orbit coupling", "program": "The DFT code and BoltzTraP2 26.3.1", "known_error": "In our only tests with gaps over 1 eV in r²SCAN, on three oxides and TiCoSb, whose gaps reach 2.2 eV, it fell short of all 14 measured coefficients, typically by a third."}, "notes": ["BoltzTraP2 interpolated the bands from 20 k-points that symmetry leaves distinct, and misses further points near the edges by about 1 meV.", "Each mass is that of one parabolic band with as many holes and the same conductivity or Seebeck coefficient.", "The values without an axis are for grains of all orientations side by side.", "While one sign of carrier conducts, the coefficient depends on how the relaxation time changes with energy, and not on its length. The second set of values has scattering in proportion to the density of states, which in doped crystals missed measurements by more, nearly always falling short, and sometimes had the wrong sign.", "Doping only moves the Fermi level in the static crystal's bands, which is crude at 10²¹ per cm³. Phonon drag and polarons are left out, and whether the crystal can be so doped or so heated isn't calculated.", "The remaining notes are on the crystal's structure and ground state.", "In our tests on compounds of Rh, Ir, Pd, Pt or Au with oxygen or a halogen, the gap in r²SCAN was typically 30 to 50% narrower than HSE06's, which may itself be too wide."], "caution": "Some of these results are doubtful; see the notes after them.", "values": {"net_doping_per_cm3": [1e+18, 1e+19, 1e+20, 1e+21], "seebeck_coefficient_microvolt_per_K": {"300 K": [834, 636, 437, 236], "600 K": [876, 677, 479, 280], "900 K": [898, 702, 503, 304]}, "seebeck_coefficient_with_scattering_by_density_of_states_microvolt_per_K": {"300 K": [838, 640, 442, 246], "600 K": [890, 692, 494, 296], "900 K": [924, 728, 530, 332]}, "seebeck_coefficient_by_axis_microvolt_per_K": {"a": {"300 K": [843, 645, 446, 247], "600 K": [888, 690, 492, 292], "900 K": [901, 704, 505, 305]}, "c": {"300 K": [819, 621, 422, 219], "600 K": [848, 650, 452, 251], "900 K": [892, 697, 499, 301]}}, "conductivity_over_relaxation_time_1e18_per_ohm_m_s": {"300 K": [0.00026, 0.0026, 0.026, 0.24], "600 K": [0.00016, 0.0016, 0.016, 0.16], "900 K": [0.00013, 0.0013, 0.013, 0.12]}, "conductivity_over_relaxation_time_by_axis_1e18_per_ohm_m_s": {"a": {"300 K": [0.00024, 0.0024, 0.024, 0.22], "600 K": [0.00017, 0.0017, 0.017, 0.16], "900 K": [0.00013, 0.0014, 0.013, 0.13]}, "c": {"300 K": [0.0003, 0.003, 0.03, 0.28], "600 K": [0.00015, 0.0015, 0.015, 0.14], "900 K": [0.00011, 0.0011, 0.011, 0.11]}}, "fermi_level_below_the_valence_band_top_eV": {"300 K": [-0.22, -0.16, -0.1, -0.04], "600 K": [-0.47, -0.35, -0.23, -0.11], "900 K": [-0.72, -0.55, -0.37, -0.18]}, "conductivity_mass_in_electron_masses": {"300 K": [110, 110, 110, 120], "600 K": [170, 170, 170, 180], "900 K": [220, 220, 220, 230]}, "seebeck_mass_in_electron_masses": {"300 K": [14, 14, 14, 13], "600 K": [9.6, 9.7, 9.6, 9.3], "900 K": [7.7, 7.8, 7.8, 7.6]}, "highest_power_factor_over_relaxation_time_1e10_W_per_m_K2_s": {"300 K": 1.3, "600 K": 1.2, "900 K": 1.1}, "doping_at_that_power_factor_per_cm3": {"300 K": 1e+21, "600 K": 1e+21, "900 K": 1e+21}, "seebeck_coefficient_at_that_power_factor_microvolt_per_K": {"300 K": 236, "600 K": 280, "900 K": 304}, "gap_of_these_bands_eV": 2.64}, "structure": {"cell": {"a": 7.317, "c": 6.211}, "sites": [["Cs", "2a", 0, 0, 0], ["K", "4h", 0.1753, 0.6753, 0.5], ["Pd", "2d", 0, 0.5, 0], ["F", "2b", 0, 0, 0.5], ["F", "8k", 0.3681, 0.8681, 0.2269]], "relaxed_in": "r²SCAN", "starting_structure": "a calculated one from the Materials Project"}, "ground_state": {"method": "r²SCAN", "program": "dft", "energy_above_hull_meV_per_atom": 0, "magnetic_order": "none"}, "notes_on_the_results": {"notes": ["The holes are so heavy that they may hop rather than move in bands, which the calculation assumes.", "The bands have a gap of 2.64 eV, against a gap of 2.77 eV without spin–orbit coupling.", "Within 0.3 eV of their top, the valence bands have maxima at Z (one valley), at A (one valley, 0.01 eV lower), at M (one valley, shared by 2 bands, 0.09 eV lower), at Z (one valley, 0.27 eV lower) and further off at other points. Valleys with a barrier of under 15 meV between them count as one.", "The highest power factor is sought among the dopings of 10¹⁷ to 10²¹ per cm³ that give the coefficient the carriers' own sign, and leave the Fermi level within 0.5 eV of the gap. At 300, 600 and 900 K it is still rising at one of those limits."]}, "run_times": {"this_property": ["r²SCAN+SOC single point with band energies, 2 runs (18 atoms, 36 k-points): 17 s (bands at 20 k-points) and 20 s (bands at 32 k-points) on 16 vCPUs (AMD EPYC).", "BoltzTraP2, band interpolation and Boltzmann transport (18 atoms, 16 bands, 20 irreducible k-points): 4 s on 4 vCPUs (Intel Xeon).", "BoltzTraP2, band interpolation and search for valleys (18 atoms, 16 bands, 20 irreducible k-points): 2 s on 4 vCPUs (Intel Xeon).", "Together these used 10 vCPU-minutes."]}}